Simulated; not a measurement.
{"formula": "Ba2InGaN", "space_group": "P2_1/m", "property": "optical response and colour of a metal", "method": {"name": "r²SCAN+rVV10", "program": "dft", "known_error": "In our tests on 21 metals, its reflectance near 633 nm missed the measured one by 4 percentage points in the median, but by 19 to 28 in copper, TiN and AuAl₂, and in an earlier test by 38 in VN."}, "notes": ["The spectrum is that of independent particles, without local fields or spin–orbit coupling. The free electrons' damping isn't calculated, but taken as 0.1 eV. The transitions between bands are smeared by 0.1 eV, and their lifetimes, which would smooth peaks and dips, are left out.", "A reflectance is a flat surface's at normal incidence, and the colour is that of its mirror reflection in daylight. They and ε are means over polarisations. The film is free-standing and has that mean ε, and the sunlight is AM1.5G. The sphere is far smaller than the wavelength, and a value for a range is a mean over photon energy.", "The lowest plasmon is taken as the first energy at which ε₁ rises through zero with an ε₂ under 2, or under 5 if that zero is sharp. The strongest peak of energy loss can lie far higher. Over 8 eV ε₁ often grazes zero, so the plasmon can be many eV wide, and another zero could have counted. Its energy hasn't been tested against measurement."], "values": {"unscreened_plasma_energy_of_free_electrons_eV": 3.13, "least_unscreened_plasma_energy_over_polarisations_eV": 0.83, "polarisation_of_plasmon_and_onset": "in the direction in which the crystal conducts best", "lowest_plasmon_eV": 9.73, "interband_onset_eV": null, "reflectance_percent": {"450 nm": 34, "550 nm": 38, "633 nm": 35, "650 nm": 37}, "permittivity_at_633_nm": {"ε1": 4.2, "ε2": 6.6}, "interband_ε2": {"0.5 eV": 7.8, "0.75 eV": 5.5, "1 eV": 5.3, "1.25 eV": 7.2, "1.5 eV": 7.6, "2 eV": 6.5, "3 eV": 6.9, "5 eV": 6.2}, "colour_CIELAB": {"L*": 67, "a*": -4, "b*": 3, "C*": 5}, "sunlight_absorbed_by_an_opaque_piece_percent": 60, "daylight_through_a_10_nm_film_percent": 47, "width_of_hyperbolic_range_eV": 0.84, "absorption_of_a_small_sphere_in_water_um2_per_um3": {"400 to 700 nm": 22, "700 to 1350 nm": 7.8}, "mean_interband_ε2_from_800_to_2500_nm": 6.5}, "structure": {"cell": {"a": 7.656, "b": 4.179, "c": 9.708, "beta": 108.97}, "sites": [["Ba", "2e", 0.1888, 0.25, 0.3719], ["Ba", "2e", 0.1946, 0.25, 0.9631], ["In", "2e", 0.671, 0.25, 0.2997], ["Ga", "2e", 0.5643, 0.25, 0.7666], ["N", "2e", 0.8239, 0.25, 0.8345]], "relaxed_in": "r²SCAN+rVV10", "starting_structure": "a calculated one from the Alexandria database"}, "ground_state": {"method": "r²SCAN+rVV10", "program": "dft", "energy_above_hull_meV_per_atom": 46, "magnetic_order": "none"}, "notes_on_the_results": {"notes": ["The free electrons' plasma energy is 3.13 eV (5.0 along b, 1.9 along c and 0.8 perpendicular to the bc plane). The plasmon is given for light polarised in the direction in which the crystal conducts best. That polarisation's ε₁ first rises through zero at 3.21 eV, but with an ε₂ of 3.9 that is too damped to count as a plasmon. With such a loss a zero counts only if its width is under a fifth of its energy, and this one's width is 2.82 eV. The lowest zero that is sharp, or has little loss, is the plasmon at 9.73 eV.", "Up to 8 eV, the mean ε₂ of the transitions between bands has local peaks of 8.1 at 1.7 eV and 8.8 at 2.3 eV. For light polarised in the direction in which the crystal conducts best, the ε₂ of the transitions between bands is already over 1 at 0.3 eV, the lowest energy that is looked at, so no onset is given. A clear window, in which it stays under 1 just above the plasmon, is looked for only where the plasmon lies under 5 eV.", "At 633 nm, by axis, ε is −2.7 + 6.8i along b, 5.3 + 5.8i at 4° from c and 10 + 7.0i nearly perpendicular to the bc plane. Depending on the polarisation, the reflectance runs from 27 to 46%, a contrast of 20 points by the unrounded values.", "The absorption of a small sphere of it in water has no strong, clear peak between 0.5 and 5 eV, but rises to 60 μm² per μm³ by 5 eV. The sphere's plasmon needs ε₁ near −3.5 and a small ε₂.", "From 0.3 eV, the lowest energy that is looked at, to 1.14 eV the crystal is hyperbolic: ε₁ is negative for one polarisation and positive for another, and in both larger in size than ε₂. The loss matters least at 1.00 eV, where ε is −15 + 8.0i along b and 6.2 + 3.4i at 7° from c. Its upper end is set by the negative ε₁, and just beyond it ε is −8.6 + 8.6i along b."]}, "run_times": {"this_property": ["r²SCAN+rVV10 single point with independent-particle optics (10 atoms, 210 k-points, 105-point k-mesh for the optics, 152 bands, k·p interpolation between the k-points): 46 s on 16 vCPUs (AMD EPYC)."]}}